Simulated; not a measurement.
{"step": "cyclo[CH2CH2CH2CH2CH2CH]* → cyclo[CH2CH2CH2CH2CHCH]* + H*", "face": "C49-TiSi₂(021)", "about": "Part of a network of reactions for the thermal atomic layer deposition of TiSi2 on itself. The slab was cut from the crystal at rev-vdW-DF2's lattice (a = 3.537, b = 13.585, c = 3.572 Å), and is 8.6 Å thick, with its lowest 56% of atoms held and Si outermost. In rev-vdW-DF2 it had the lowest surface energy, by only 0.1%, of 34 endings of 9 low-index faces that aren't polar, each in its smallest cell, at chemical potentials midway between those of the film's equilibria with its two neighbouring solids. In rev-vdW-DF2's tests of this slab with Cl, CO and an adatom, a finer k-mesh than the energies' moved an energy of adsorption by up to 0.010 eV (0.7%), a wider cell (where the site was the same) by 0.01 eV (0.8%), and more held layers by 0.04 eV (3.3%), where the percentages are of those energies' mean size. By rev-vdW-DF2's static energies this ending would take up more Si even at the film's Si-poor limit, so a lone fragment here binds to a face that would probably be partly covered. The solid TiSi2 of a cycle's reactions is the usual form, against which this one's static energy is -0.015 eV an atom in rev-vdW-DF2. The film is taken to be this form of the crystal, though it may grow in another, or be amorphous.", "method": "Plane-wave PAW DFT in our DFT code. rev-vdW-DF2 made the structures and vibrations, from starts that learned potentials proposed, and r²SCAN+rVV10, optB88-vdW and RPBE are single points on those structures. optB88-vdW is close kin to rev-vdW-DF2, so their agreement shows little, and RPBE has no dispersion, so it binds large fragments too weakly. A star marks what is adsorbed. Each fragment is alone in its cell on a clean face, where a film that grows is crowded and rough. Energies are electronic, with no zero-point energy unless they say so. The slab is Ti30Si60, with its lowest 50 atoms held, in a cell of 1.36 nm² by 27.5 Å, with a dipole correction. Its k-mesh is 2×2 shifted for structures and 3×3 for energies, which are extrapolated from a Gaussian smearing of 0.2 eV. Each energy had a search for lower electronic states. rev-vdW-DF2's also tested for a magnet, and the other methods have spin only where it found one. Wavenumbers are with the slab held still, so by the reduced mass the stretch of a bond to one of its atoms is too low, by up to about half where that atom is much the lighter. Reactants and products are each at their lowest found, and apart, from runs that aren't among those timed here. Atoms count as bonded within 1.22 times the sum of their covalent radii plus 0.1 Å, and hollows of different stacking aren't told apart.", "search": "The learned potential PET-MAD began 18 scans and 40 guesses with the bonds half made, and refined the lowest, which it also tried at 24 other places. Another learned potential climbed from 32 copies of the lowest tops. DFT tried 3 of the lowest paths, and a lower one may exist. Moves between sites and conformers are taken to be faster than the step. One calculator jumped between all these structures, which is the likely cause of any warning on its trajectory's energy.", "known_errors": ["Against 15 barriers of small molecules on Ru, Rh, Ir and NiAl, derived from measurements (three are those of functionals that match molecular beams, one of them RPBE), the mean absolute error was 0.41 eV (46% of the mean size) in rev-vdW-DF2, 0.50 (55%) in r²SCAN+rVV10, 0.35 (39%) in optB88-vdW and 0.16 (18%) in RPBE. On average rev-vdW-DF2 put the 7 from the gas 0.56 eV (77%) too low, the 5 splittings on the surface 0.29 eV (31%) too low and the 3 recombinations 0.28 eV (22%) too high. In rev-vdW-DF2, 29 differences between them of over 0.2 eV (0.87 on average) were 58% off, and 86% had the right sign. So rev-vdW-DF2 missed our pass mark (0.2 eV and 25%, with differences under 50% off and 85% right in sign). RPBE met it. Trends between faces are barely tested. No measured case had a halogen, a precursor or a large ligand, or was on Mo or a silicide.", "A random 162 steps were searched again on PET-MAD alone, about three times as hard and from another seed. In rev-vdW-DF2 its top was over 0.1 eV lower (about 14% of a typical barrier) in 24, and that much higher in 11. Only 10 of the lower ones were converged saddles that lead to the products, and those were at most 0.5 eV lower.", "As a test of the program alone, VASP made r²SCAN+rVV10 single points on the same structures for 1099 steps of smaller fragments without spin. Its barriers differed from our DFT code's by a mean 0.004 eV (0.6% of their mean size), and by at most 0.03."], "outcome": "The top is a saddle that was converged on DFT's forces, with a negative curvature along its mode. DFT relaxations from its two sides gave the structures before and after it. Those could stop at 0.05 eV/Å, so either may be a shelf and no true minimum.", "top_above_the_reactants_eV": {"rev-vdW-DF2": 1.35, "r²SCAN+rVV10": 1.45, "optB88-vdW": 1.39, "RPBE": 1.42, "range": "0.10 eV, 7% of their mean size (0.10 eV without RPBE)"}, "reaction_energy_eV": {"rev-vdW-DF2": 0.25, "r²SCAN+rVV10": 0.16, "optB88-vdW": 0.29, "RPBE": 0.26, "range": "0.13 eV, 54% of their mean size (0.13 eV without RPBE)", "signs": "agree"}, "rates": {"about": "By transition-state theory, at kT/h over the highest in free energy of the top and the two sides, with no tunnelling, diffusion or count of equivalent paths. Where two fragments meet, a constant is per site, and is to be multiplied by both coverages. The adsorbate's atoms vibrate harmonically on a rigid slab, with imaginary modes and those under 50 cm⁻¹ raised to that, which understates the entropy of what is loosely bound.", "°C": [200, 300, 400], "forward": {"rev-vdW-DF2_zero_point_change_to_the_top_eV": -0.19, "rev-vdW-DF2_prefactor_over_the_top_at_300_°C_per_s": "6.7e+12", "log10_rate_constant_per_s": {"rev-vdW-DF2": [0.4, 2.7, 4.2], "r²SCAN+rVV10": [-0.7, 1.7, 3.5], "optB88-vdW": [-0.1, 2.2, 3.9], "RPBE": [-0.4, 2.0, 3.7], "range": [1.1, 1.0, 0.7], "range_without_RPBE": [1.1, 1.0, 0.7]}}, "backward": {"rev-vdW-DF2_zero_point_change_to_the_top_eV": -0.06, "rev-vdW-DF2_prefactor_over_the_top_at_300_°C_per_s": "1.4e+13", "log10_rate_constant_per_s": {"rev-vdW-DF2": [2.1, 4.1, 5.5], "r²SCAN+rVV10": [0.0, 2.3, 4.0], "optB88-vdW": [2.0, 4.0, 5.4], "RPBE": [1.4, 3.5, 5.0], "range": [2.1, 1.8, 1.5], "range_without_RPBE": [2.1, 1.8, 1.5]}}}, "in_rev-vdW-DF2": {"apart": {"cyclo[CH2CH2CH2CH2CH2CH]*": "C to 1 Si; H to 1 Ti", "cyclo[CH2CH2CH2CH2CHCH]*": "C to 1 Si (×2)", "H*": "H to 1 Si"}, "along_the_path": {"before": {"eV_against_the_top_on_the_structures_mesh": -1.24, "parting_C15–H16_Å": 1.12, "bonded": "C to 1 Si"}, "top": {"eV_against_the_top_on_the_structures_mesh": 0.0, "parting_C15–H16_Å": 1.9, "bonded": "C to 1 Si; C to 1 Ti; H to 1 Si and 1 Ti"}, "after": {"eV_against_the_top_on_the_structures_mesh": -0.12, "parting_C15–H16_Å": 2.61, "bonded": "C to 1 Si; C to 1 Ti; H to 1 Si and 1 Ti"}}, "at_the_top": {"bonds_to_the_slab_Å": {"C1–Si(s)": [1.9], "C15–Ti(s)": [2.26], "H16–Si(s)": [1.7], "H16–Ti(s)": [1.91]}, "own_bonds_Å": {"C1–C3": 1.54, "C3–C6": 1.53, "C6–C9": 1.53, "C9–C12": 1.54, "C1–C15": 1.51, "C12–C15": 1.52}, "bader_charge_e": -1.34, "bader_charges_e": {"C1": -0.62, "C3": 0.04, "C6": 0.05, "C9": 0.05, "C12": 0.04, "C15": -0.3}, "work_function_eV": {"clean": 4.95, "with_it": 4.55}, "d_band_centre_of_the_bonded_atoms_when_clean_eV": 1.01, "largest_move_of_a_slab_atom_Å": 0.34, "wavenumbers_cm-1": "455i 45 70 98 150 211 234 312 328 420 450 496 654 779 795 827 851 892 911 928 965 1007 1036 1050 1063 1070 1142 1164 1224 1232 1244 1272 1281 1295 1301 1317 1326 1414 1421 1431 1439 2734 2851 2877 2899 2909 2915 2931 2941 2961 2965", "structure_Å": "C1 0.00 0.00 1.40; H2 -0.89 0.65 1.57; C3 0.10 -1.00 2.57; H4 -0.83 -1.58 2.66; H5 0.91 -1.72 2.36; C6 0.40 -0.24 3.87; H7 -0.46 0.40 4.12; H8 0.51 -0.96 4.70; C9 1.66 0.62 3.74; H10 1.84 1.17 4.68; H11 2.54 -0.03 3.58; C12 1.56 1.60 2.56; H13 0.76 2.35 2.77; H14 2.50 2.17 2.46; C15 1.23 0.87 1.27; H16 0.85 2.55 0.48; H17 2.10 0.20 1.02; Si(s) -0.24 -0.70 -0.35; Ti(s) 1.69 1.47 -0.86; Si(s) 1.56 4.02 0.02"}}, "run_times": ["a search for a fragment's poses with the learned potential PET-MAD (107 atoms): 959 s on 16 vCPUs (AMD EPYC).", "a search for a step's saddles with the learned potential PET-MAD (107 atoms): 1,427 s on 16 vCPUs (Intel Xeon).", "rev-vdW-DF2 search for a saddle and its ends in our DFT code, with the learned potential PET-MAD choosing the steps (107 atoms): 1,265 s on 16 vCPUs (AMD EPYC).", "rev-vdW-DF2 relaxation of a slab in our DFT code (90 atoms): 52 s on 16 vCPUs (Intel Xeon).", "rev-vdW-DF2 single point on a slab in our DFT code, with a search for lower electronic states, 3 runs (90 to 107 atoms): 22 to 521 s each on 16 vCPUs (AMD EPYC, Intel Xeon).", "r²SCAN+rVV10 single point on a slab in our DFT code, with a search for lower electronic states, 2 runs (90 to 107 atoms): 124 to 206 s each on 16 vCPUs (AMD EPYC).", "optB88-vdW single point on a slab in our DFT code, with a search for lower electronic states, 2 runs (90 to 107 atoms): 68 to 254 s each on 16 vCPUs (Intel Xeon).", "RPBE single point on a slab in our DFT code, with a search for lower electronic states, 2 runs (90 to 107 atoms): 38 to 72 s each on 16 vCPUs (AMD EPYC, Intel Xeon).", "searches for saddles and their ends with a learned potential, and not DFT (107 atoms): 34 s on one shared H100.", "rev-vdW-DF2 force constants of an adsorbate by finite differences in our DFT code, 3 runs (107 atoms): 496 to 891 s each on 16 vCPUs (AMD EPYC)."]}